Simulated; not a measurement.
{"formula": "C6H15ClN4O2", "space_group": "P1", "property": "Bader charges", "method": {"name": "r²SCAN+rVV10, with Bader's analysis of the density", "program": "our DFT code", "known_error": "In our tests on over 100 crystals, our DFT code's and VASP's mean charges of an element differed by 0.01 e in the median, and by about 0.3 e at most, in perchlorates, where our DFT code's match a calculation with all the electrons."}, "notes": ["Sites are numbered by element in the order of the structure's list, and are given only where an element's atoms differ by 0.05 e or more.", "A Bader charge is not an oxidation state: in a salt it's usually smaller, and in an alloy it also counts how the atoms share the space.", "Our own script averages the atoms' charges, and gives any maximum of the density on a bond between two like atoms of a non-metal or metalloid to those atoms.", "The remaining notes are on the crystal's structure and ground state.", "In a crystal of molecules, the gap in r²SCAN+rVV10 was typically 35 to 45% narrower than by G₀W₀ in our tests."], "values": {"mean_charges_e": {"C": 0.72, "H": 0.28, "O": -1.29, "N": -1.28, "Cl": -0.77}, "charges_of_unlike_sites_e": {"C1": 0.38, "C2": 0.01, "C3": 0.38, "C4": 0.02, "C5": 0.02, "C6": 0.3, "C7": 1.75, "C8": 1.76, "C9": 1.82, "C10": 0.29, "C11": 0.03, "C12": 1.82, "H1": 0.03, "H2": 0.52, "H3": 0.02, "H4": 0.51, "H5": 0.04, "H6": 0.49, "H7": 0.51, "H8": 0.51, "H9": 0.49, "H10": 0.04, "H11": 0.05, "H12": 0.03, "H13": 0.49, "H14": 0.49, "H15": 0.04, "H16": 0.03, "H17": 0.45, "H18": 0.02, "H19": 0.07, "H20": 0.5, "H21": 0.46, "H22": 0.02, "H23": 0.09, "H24": 0.48, "H25": 0.51, "H26": 0.48, "H27": 0.01, "H28": 0.5, "H29": 0.49, "H30": 0.0, "N1": -1.15, "N2": -1.34, "N3": -1.18, "N4": -1.29, "N5": -1.3, "N6": -1.33, "N7": -1.33, "N8": -1.34}, "mean_basin_volumes_Å3": {"C": 6.5, "H": 4.4, "O": 16.1, "N": 14.8, "Cl": 35.6}}, "structure": {"cell": {"a": 5.024, "b": 9.348, "c": 10.146, "alpha": 87.23, "beta": 77.85, "gamma": 89.04}, "sites": [["C", "1a", 0, 0, 0], ["C", "1a", 0.0036, 0.0824, 0.2324], ["C", "1a", 0.1193, 0.4995, 0.7937], ["C", "1a", 0.1464, 0.4992, 0.6419], ["C", "1a", 0.3532, 0.61, 0.5718], ["C", "1a", 0.404, 0.6164, 0.4182], ["C", "1a", 0.5186, 0.4743, 0.3613], ["C", "1a", 0.6815, 0.9787, 0.4391], ["C", "1a", 0.8162, 0.3894, 0.9926], ["C", "1a", 0.8251, 0.1141, 0.3693], ["C", "1a", 0.8535, -0.0016, 0.1468], ["C", "1a", 0.902, 0.8904, 0.7996], ["H", "1a", 0.009, 0.1094, 0.9554], ["H", "1a", 0.0126, 0.574, 0.3816], ["H", "1a", 0.0726, 0.185, 0.1806], ["H", "1a", 0.0799, 0.2705, 0.4118], ["H", "1a", 0.0834, 0.6086, 0.8284], ["H", "1a", 0.099, 0.5222, 0.0422], ["H", "1a", 0.0633, 0.7483, 0.41], ["H", "1a", 0.1654, 0.1041, 0.4572], ["H", "1a", 0.1557, 0.9362, 0.6179], ["H", "1a", 0.1838, 0.0223, 0.2486], ["H", "1a", 0.2084, 0.9589, 0.9909], ["H", "1a", 0.2106, 0.3919, 0.6087], ["H", "1a", 0.2122, 0.6762, 0.2632], ["H", "1a", 0.2287, 0.028, 0.7491], ["H", "1a", 0.3088, 0.4595, 0.8199], ["H", "1a", 0.292, 0.7166, 0.6071], ["H", "1a", 0.4958, 0.2692, 0.9783], ["H", "1a", 0.5496, 0.5863, 0.5986], ["H", "1a", 0.5524, 0.7005, 0.3802], ["H", "1a", 0.5023, 0.3221, 0.1405], ["H", "1a", 0.5816, 0.7606, 0.8161], ["H", "1a", 0.6485, 0.0422, 0.1524], ["H", "1a", 0.6731, 0.1958, 0.3585], ["H", "1a", 0.6932, 0.8496, 0.9876], ["H", "1a", 0.7391, 0.8156, 0.6509], ["H", "1a", 0.7907, 0.3531, 0.8021], ["H", "1a", 0.8306, 0.8868, 0.1857], ["H", "1a", 0.8887, 0.4334, 0.1766], ["H", "1a", 0.8878, 0.188, 0.5506], ["H", "1a", 0.947, 0.5217, 0.6177], ["O", "1a", 0.3661, 0.3936, 0.3157], ["O", "1a", 0.4313, 0.9685, 0.4444], ["O", "1a", 0.7641, 0.449, 0.3653], ["O", "1a", 0.8298, 0.8844, 0.4815], ["N", "1a", 0.0022, 0.1733, 0.4542], ["N", "1a", 0.1129, 0.9535, 0.718], ["N", "1a", 0.155, 0.6565, 0.3675], ["N", "1a", 0.603, 0.3041, 0.0443], ["N", "1a", 0.7486, 0.7984, 0.7502], ["N", "1a", 0.8462, 0.9108, 0.9307], ["N", "1a", 0.8924, 0.4099, 0.8597], ["N", "1a", 0.9562, 0.4451, 0.0747], ["Cl", "1a", 0.3837, 0.6934, 0.0573], ["Cl", "1a", 0.5511, 0.1999, 0.7243]], "relaxed_in": "r²SCAN+rVV10", "starting_structure": "a measured one from the Crystallography Open Database"}, "ground_state": {"method": "r²SCAN+rVV10", "program": "our DFT code", "energy_above_hull_meV_per_atom": 85, "magnetic_order": "none"}, "run_times": {"this_property": ["Our DFT code, r²SCAN+rVV10 single point with Bader charges (56 atoms, 84 k-points): 40 s on 16 vCPUs (AMD EPYC)."]}}